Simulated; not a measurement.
{"formula": "Al4SbAs3", "space_group": "P-43m", "property": "point defect", "of": {"defect": "Mg on Al's site"}, "method": {"name": "HSE06 supercell at one k-point, with the atoms held where r²SCAN+rVV10 left them after a search in PBEsol, and corrected for its size", "program": "VASP 6.6.1, with our DFT code for the band gap and the permittivities, and pydefect 0.10.1 for the correction", "known_error": "Only two deep acceptors' levels were checked, which were 0.06 and 0.13 eV deeper than measured; it binds localised holes less deeply than our study in r²SCAN, by up to 2 eV in the widest gaps."}, "notes": ["Charges from +1 to −1 were calculated, in a supercell of 48 atoms whose images lie 10.0 Å apart. There, at one mean-value k-point, away from Γ, VASP relaxed six defect structures with PBEsol, and then, with r²SCAN+rVV10, the best at each charge that the defect held. A relaxation stops, often at its first step in the second functional, once it is predicted to gain under 4 meV more in the first or 8 meV in the second, and that gain is counted. One that runs out of steps may have up to 50 meV left. The size correction (after Kumagai and Oba) uses a static permittivity of 10.7.", "Only the nearest neighbours are listed, so longer bonds may be left out.", "A shallow level's depth isn't the hybrid's own, since the model takes its mass and permittivity from the study in r²SCAN.", "The remaining notes are on the crystal's structure and ground state.", "Without spin–orbit coupling, a narrow gap in r²SCAN+rVV10 of a compound of Sb, Te, Hg or Tl can be too wide as well as too narrow.", "With spin–orbit coupling a gap in r²SCAN+rVV10 is usually too narrow, so it needn't be nearer the real one than the gap without."], "caution": "Some of these results are doubtful; see the notes after them.", "structure": {"cell": {"a": 5.79}, "sites": [["Al", "4e", 0.2591, 0.2591, 0.2591], ["Sb", "1a", 0, 0, 0], ["As", "3c", 0, 0.5, 0.5]], "relaxed_in": "r²SCAN+rVV10", "starting_structure": "an ordered model of a disordered alloy, made by putting other elements into a structure from the Materials Project or the Crystallography Open Database and relaxing it with the learned potential PET-OMat"}, "values": {"host_band_gap_eV": 1.36, "stable_charges": [0, -1], "further_charges_may_be_stable": true, "transition_levels": [{"charges": "0/-1", "above_valence_band_eV": 0.08, "below_conduction_band_eV": 1.28, "kind": "shallow acceptor"}]}, "ground_state": {"method": "r²SCAN+rVV10", "program": "our DFT code", "energy_above_hull_meV_per_atom": 30, "magnetic_order": "none"}, "repeats": [{"of": "the study of a defect in HSE06", "report": ["Our DFT code repeated one HSE06 run for each charge that counts, on the structure that was picked from VASP's runs, with its own PAW files. Counting from the valence-band top, it has (0/−1) shallow, about 0.077 eV from the valence-band top by a hydrogen-like model (shallow, about 0.076 eV from the valence-band top by a hydrogen-like model). VASP's values are in brackets. Any hydrogen-like estimate comes from our DFT code's own mass. The gap, the step from the supercell's k-point to the true valence-band top and the permittivity weren't repeated. Our DFT code's orbitals weren't examined, so VASP's runs decide which states count. A shallow level is a hydrogen-like estimate, and the search for a deeper state wasn't repeated.", "VASP finds no donor level, and the states that our DFT code repeated give none.", "The repeat doesn't remove any doubt that the notes give."], "run_times": {"this_calculation": ["Our DFT code, HSE06 single point, 3 runs (48 atoms, 1 k-point): from 37 s to 97 s (spin-polarised) on 16 vCPUs (AMD EPYC), summing to 2.9 min.", "pydefect, finite-size charge corrections: 2 s on 4 vCPUs (Intel Xeon).", "Our DFT code, r²SCAN+rVV10 single point with band energies (8 atoms, 5×5×5 k-mesh, bands at 26 k-points): 10 s on 4 vCPUs (AMD EPYC).", "Together these used 47 vCPU-minutes."]}}], "notes_on_the_results": {"notes": ["VASP then ran HSE06 on three of the defect's structures and on the perfect cell, with the atoms held. Those are the states that were stable in r²SCAN or might become so, and the hybrid hasn't tested any other charge. The valence-band top is the perfect cell's highest level, moved by r²SCAN's step from its k-point to the true top, and the gap of 1.4 eV is HSE06's by our DFT code. These values leave out spin–orbit coupling, which narrows the ground state's gap by 0.14 eV.", "As the Fermi level rises through the gap, the defect's charge goes from 0 to −1. (0/−1) is shallow: no deeper state of its hole was found, and a hydrogen-like model with a calculated band mass of 0.64 free-electron masses binds it by roughly 0.076 eV. No positive state was found to be stable in the gap (but no starting structure put a second hole into the first one's distortion).", "Counting from the valence-band top, the study from r²SCAN+rVV10's energies, in the same gap, has (0/−1) at 0.13 eV. That study's energy at a charge of 0 isn't plain r²SCAN's, whose self-interaction tends to spread a carrier. The trapped hole's energy is taken from its orbital, as calculated in the same structure without that carrier.", "At a charge of −1, it has 3 As at 2.57 Å and 1 Sb at 2.69 Å, where Al had 3 As at 2.48 Å and 1 Sb at 2.60 Å.", "These further numbers aren't settled. Another state at a charge of 0 isn't counted, since a carrier has a wide orbital, which in so small a cell gains too much by exchange with itself. If it is counted, then by HSE06's own states, at 0 and −1, (0/−1) lies 0.17 eV above the valence-band top. The energy of so spread a hole depends on the cell. At its one k-point, the perfect crystal's highest filled level lies 0.47 eV below the valence-band top, and the hole gains up to 0.11 eV by exchange with itself."]}, "run_times": {"this_property": ["Our DFT code, r²SCAN single point, 2 runs (8 atoms): 7 s (54 k-points) and 8 s (256 k-points) on 4 vCPUs (AMD EPYC).", "Our DFT code, r²SCAN single point with band energies, 3 runs (8 atoms): from 5 s (54 k-points, bands at 2 k-points) to 8 s (54 k-points, bands at 19 k-points) on 4 vCPUs (AMD EPYC), summing to 19 s.", "Our DFT code, HSE06 single point with band energies (8 atoms, 5×5×5 k-mesh, bands at 1 k-point): 29 s on 16 vCPUs (AMD EPYC).", "Our DFT code, r²SCAN DFPT Γ-point phonons, permittivity and Born charges with their ground state (8 atoms, 108 k-points, 500-point k-mesh for the density and further k-points of its own for the field's response): 20 s on 16 vCPUs (AMD EPYC).", "pydefect, finite-size charge corrections, 9 runs: 2 s each on 4 vCPUs (Intel Xeon), summing to 18 s.", "Its runs, timed or not, include those on the perfect crystal, and the semilocal search for the defect's structures."]}}